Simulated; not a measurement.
{"formula": "MgScO(BO3)", "space_group": "Pmc2_1", "property": "relaxed structure and formation energy", "method": {"name": "r²SCAN", "program": "dft", "known_error": "On oxides and halides in our tests, it missed measured formation enthalpies by 0.07 eV per atom and volumes by 1% on average. Its competing phases and elements may have used any of our builds. Put on one zero, their energies agreed within 0.13 meV per atom in nine of ten, but about one magnetic run in fifty ended in another state."}, "notes": ["A learned potential took the relaxation's first steps, and DFT finished it. No distortion of lower symmetry was looked for, except any that an order of spins or orbitals brings, so the crystal may be unstable against one.", "The hull is built from a list of measured and predicted phases of these elements, in the same method. Most of those were relaxed by a learned potential and then loosely by DFT, which in a few left the potential's cell as it was.", "In our tests the cohesive energies of 22 transition metals missed by 0.4 eV per atom on average, and a compound carries its elements' errors in proportion.", "A label such as Mg1 counts that element's sites, in the structure's order.", "The relaxed crystal is itself among the listed phases, one from the Materials Project.", "The gap in r²SCAN is typically 20 to 30% too narrow, by our tests."], "values": {"formation_energy_eV_per_atom": -3.202, "energy_above_hull_meV_per_atom": 18, "cohesive_energy_eV_per_atom": 6.53, "band_gap_eV": 3.95, "gap_is_direct": false, "least_direct_gap_eV": 4.01, "density_g_per_cm3": 3.34, "volume_Å3_per_atom": 10.24, "magnetic_order": "none", "dimensions_of_bonding": 3, "is_polar": true, "nearest_neighbours_Å": {"B–O": 1.36, "Sc–O": 1.95, "Mg–O": 2.0}, "neighbours": {"Mg1 and Mg2": "6 O at 2.00 to 2.18 Å [MgO₆ octahedron, angles 81 to 102°]", "Sc1 and Sc2": "6 O at 1.95 to 2.30 Å [ScO₆ octahedron, uneven bonds, angles 79 to 108°; more O from 2.70 Å]", "B1 and B2": "3 O at 1.36 to 1.40 Å", "O1 and O8": "2 Sc at 1.95 to 2.10 Å and 2 Mg at 2.00 to 2.10 Å", "O2 and O4": "1 B at 1.36 to 1.40 Å, 1 Mg at 2.14 Å and 2 Sc at 2.22 to 2.30 Å", "O3": "1 B at 1.38 Å and 2 Sc at 2.09 Å", "O5 and O7": "1 B at 1.39 Å, 1 Sc at 2.14 to 2.18 Å and 2 Mg at 2.17 to 2.18 Å", "O6": "1 B at 1.36 Å and 2 Mg at 2.07 Å"}, "shortest_distances_of_other_pairs_Å": {"Mg–Sc": 3.04, "Mg–Mg": 3.22, "Sc–Sc": 3.22}, "lowest_mixture_of_other_formulas": [{"formula": "Mg2B2O5", "space_group": "P2_1/c", "share_of_atoms": 0.643, "formation_energy_eV_per_atom": -2.85, "structure_is_from": "the Materials Project"}, {"formula": "Sc2O3", "space_group": "Ia-3", "share_of_atoms": 0.357, "formation_energy_eV_per_atom": -3.857, "structure_is_from": "the Materials Project"}], "energy_above_that_mixture_meV_per_atom": 8}, "measured": ["Measured on MgScBO4 (warwickite, Pnma): density 3.325 g/cm³ (X-ray diffraction)."], "structure": {"cell": {"a": 3.217, "b": 9.445, "c": 9.432}, "sites": [["Mg", "2a", 0, 0.0596, 0], ["Mg", "2a", 0, 0.3163, 0.4782], ["Sc", "2b", 0.5, 0.1667, 0.7064], ["Sc", "2b", 0.5, 0.4451, 0.1983], ["B", "2a", 0, 0.3707, 0.9267], ["B", "2b", 0.5, 0.1249, 0.2724], ["O", "2a", 0, 0.1333, 0.5866], ["O", "2a", 0, 0.2412, 0.8639], ["O", "2a", 0, 0.381, 0.0728], ["O", "2a", 0, 0.497, 0.8495], ["O", "2b", 0.5, 0.0035, 0.3566], ["O", "2b", 0.5, 0.1082, 0.129], ["O", "2b", 0.5, 0.2583, 0.3348], ["O", "2b", 0.5, 0.3678, 0.611]], "relaxed_in": "r²SCAN", "before_relaxation": {"source": "a calculated one from the Materials Project", "space_group": "Pmc2_1", "cell": {"a": 3.262, "b": 9.526, "c": 9.542}, "sites": [["Mg", "2a", 0, 0.0582, 0], ["Mg", "2a", 0, 0.3187, 0.4791], ["Sc", "2b", 0.5, 0.1675, 0.7064], ["Sc", "2b", 0.5, 0.4433, 0.1951], ["B", "2a", 0, 0.3719, 0.9232], ["B", "2b", 0.5, 0.1261, 0.2718], ["O", "2a", 0, 0.1343, 0.5878], ["O", "2a", 0, 0.2409, 0.8638], ["O", "2a", 0, 0.385, 0.0687], ["O", "2a", 0, 0.4973, 0.8453], ["O", "2b", 0.5, 0.0044, 0.3552], ["O", "2b", 0.5, 0.1102, 0.1285], ["O", "2b", 0.5, 0.259, 0.3349], ["O", "2b", 0.5, 0.368, 0.6118]]}}, "notes_on_the_results": {"notes": ["Through its 6 O, Mg1 shares edges with 2 Mg and 2 Sc, and corners with 1 Mg (Mg–O–Mg 125°), 2 Sc and 5 B. Through its 6 O, Mg2 shares edges with 2 Mg and 4 Sc, and corners with 1 Mg (Mg–O–Mg 125°), 2 Sc and 3 B. Through its 6 O, Sc1 shares edges with 4 Mg and 2 Sc, and corners with 2 Mg, 1 Sc (Sc–O–Sc 130°) and 3 B. Through its 6 O, Sc2 shares edges with 2 Mg and 2 Sc, and corners with 2 Mg, 1 Sc (Sc–O–Sc 130°) and 5 B. Through its 3 O, B1 shares corners with 2 Mg and 6 Sc. Through its 3 O, B2 shares corners with 6 Mg and 2 Sc.", "The formation energy is relative to hcp Mg, hcp Sc (ferromagnetic in r²SCAN, unlike the real metal; the moments lower that metal by about 40 meV per Sc atom), α-rhombohedral B and O₂ molecules.", "The crystal lies 18 meV per atom above another structure of this formula, one from OQMD in space group Pnma. That structure has a formation energy of −3.221 eV per atom and 10.2 Å³ per atom, and is listed with 28 atoms in its primitive cell. On its own mesh of k-points, that structure's gap is 5.1 eV in r²SCAN.", "No moments survive from a start with parallel spins.", "The band gap is indirect, from a point near k = (0.17, 0.5, 0.28) to Γ. The least direct gap lies at a point near k = (0, 0.17, 0). Here k is in the reciprocal axes of the conventional cell."]}, "run_times": {"relaxation_and_ground_state": ["The learned potential PET-MAD, first guess at the structure, which DFT may not use (28 atoms): 14 s on 4 vCPUs (AMD EPYC).", "r²SCAN single point, 2 runs (28 atoms): 37 s (126 k-points) and 51 s (32 k-points, spin-polarised) on 4 vCPUs (Intel Xeon).", "r²SCAN relaxation (28 atoms, 32 k-points, 6 steps): 33 s on 4 vCPUs (Intel Xeon 6975P-C).", "r²SCAN single point with band energies, 2 runs (28 atoms, 32 k-points): 27 s (bands at 71 k-points) and 34 s (bands at 15 k-points) on 4 vCPUs.", "Together these used 13 vCPU-minutes."]}}